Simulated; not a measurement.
{"formula": "FeP4", "space_group": "C222_1", "property": "infrared spectrum", "method": {"name": "r²SCAN, from the harmonic vibrations at Γ and the Born charges", "program": "dft", "known_error": "In our tests of r²SCAN on 200 measured infrared and Raman lines of 41 crystals, half of the frequencies were within 1.6% and nine in ten within 7%, soft ones worst, but no intensity was compared with a measurement."}, "notes": ["By symmetry, the optical modes are 7A, seen in Raman spectra alone; and 7B1 + 6B2 + 7B3, seen in both Raman and infrared spectra.", "Only a few kinds of bond are examined in naming a mode's motion, so it may also stretch others.", "The lines are at their harmonic, transverse frequencies. Stability away from Γ wasn't calculated. Intensities are areas, averaged over directions and for a mole of the formula as it's written. A relative one has the largest as 100, and is null where symmetry forbids the line. Brackets give the direction of the field that is absorbed. Only the main shares of the kinetic energy are given.", "The remaining notes are on the crystal's structure and ground state.", "A real form can lie above another if it is made at high pressure or temperature. DFT can also misrank two forms, as r²SCAN puts rutile above anatase, and hcp Co above bcc.", "r²SCAN puts the magnetic metals Cr, Fe and Co too low in energy beside many of their compounds, so one that has been made can seem unstable, most of all where that element is among its competing phases.", "The gap in r²SCAN is typically 20 to 30% too narrow, by our tests."], "caution": "Some of these results are doubtful; see the notes after them.", "values": {"infrared_active_lines": 20, "strongest_line_cm-1": 364, "its_intensity_km_per_mol": 545, "total_intensity_km_per_mol": 2785, "highest_polar_longitudinal_frequency_cm-1": 527, "lines": [{"frequency_cm-1": 176, "symmetry": "B1 (∥ c)", "relative_intensity": 4, "raman_active": true, "kinetic_energy": "P 69%, Fe 31%"}, {"frequency_cm-1": 190, "symmetry": "A", "relative_intensity": null, "raman_active": true, "kinetic_energy": "P 77%, Fe 23%"}, {"frequency_cm-1": 239, "symmetry": "B2 (∥ b)", "relative_intensity": 1, "raman_active": true, "kinetic_energy": "P 99%"}, {"frequency_cm-1": 258, "symmetry": "B1 (∥ c)", "relative_intensity": 26, "raman_active": true, "kinetic_energy": "P 86%"}, {"frequency_cm-1": 282, "symmetry": "B3 (∥ a)", "relative_intensity": 2, "raman_active": true, "kinetic_energy": "Fe 74%, P 26%", "motion": "stretches Fe–P"}, {"frequency_cm-1": 287, "symmetry": "B3 (∥ a)", "relative_intensity": 0, "raman_active": true, "kinetic_energy": "P 86%"}, {"frequency_cm-1": 287, "symmetry": "B1 (∥ c)", "relative_intensity": 16, "raman_active": true, "kinetic_energy": "P 84%, Fe 16%"}, {"frequency_cm-1": 288, "symmetry": "A", "relative_intensity": null, "raman_active": true, "kinetic_energy": "P 55%, Fe 45%"}, {"frequency_cm-1": 296, "symmetry": "B3 (∥ a)", "relative_intensity": 2, "raman_active": true, "kinetic_energy": "P 94%"}, {"frequency_cm-1": 300, "symmetry": "B1 (∥ c)", "relative_intensity": 35, "raman_active": true, "kinetic_energy": "P 72%, Fe 28%"}, {"frequency_cm-1": 326, "symmetry": "B1 (∥ c)", "relative_intensity": 18, "raman_active": true, "kinetic_energy": "P 76%, Fe 24%"}, {"frequency_cm-1": 328, "symmetry": "B3 (∥ a)", "relative_intensity": 2, "raman_active": true, "kinetic_energy": "P 90%", "motion": "stretches Fe–P"}, {"frequency_cm-1": 349, "symmetry": "A", "relative_intensity": null, "raman_active": true, "kinetic_energy": "P 87%", "motion": "stretches Fe–P"}, {"frequency_cm-1": 362, "symmetry": "B3 (∥ a)", "relative_intensity": 92, "raman_active": true, "kinetic_energy": "Fe 57%, P 43%", "motion": "stretches Fe–P"}, {"frequency_cm-1": 364, "symmetry": "B2 (∥ b)", "relative_intensity": 100, "raman_active": true, "kinetic_energy": "P 66%, Fe 34%"}, {"frequency_cm-1": 375, "symmetry": "B1 (∥ c)", "relative_intensity": 69, "raman_active": true, "kinetic_energy": "P 63%, Fe 37%", "motion": "stretches Fe–P"}, {"frequency_cm-1": 383, "symmetry": "B2 (∥ b)", "relative_intensity": 34, "raman_active": true, "kinetic_energy": "P 79%, Fe 21%", "motion": "stretches P–P and Fe–P"}, {"frequency_cm-1": 405, "symmetry": "A", "relative_intensity": null, "raman_active": true, "kinetic_energy": "P 94%", "motion": "stretches P–P"}, {"frequency_cm-1": 405, "symmetry": "B1 (∥ c)", "relative_intensity": 23, "raman_active": true, "kinetic_energy": "P 81%, Fe 19%", "motion": "stretches Fe–P"}, {"frequency_cm-1": 410, "symmetry": "B2 (∥ b)", "relative_intensity": 58, "raman_active": true, "kinetic_energy": "P 89%", "motion": "stretches Fe–P"}, {"frequency_cm-1": 414, "symmetry": "B3 (∥ a)", "relative_intensity": 3, "raman_active": true, "kinetic_energy": "P 96%", "motion": "stretches P–P"}, {"frequency_cm-1": 446, "symmetry": "B3 (∥ a)", "relative_intensity": 9, "raman_active": true, "kinetic_energy": "P 95%", "motion": "stretches P–P"}, {"frequency_cm-1": 455, "symmetry": "A", "relative_intensity": null, "raman_active": true, "kinetic_energy": "P 100%", "motion": "stretches P–P"}, {"frequency_cm-1": 476, "symmetry": "A", "relative_intensity": null, "raman_active": true, "kinetic_energy": "P 90%", "motion": "stretches P–P"}, {"frequency_cm-1": 484, "symmetry": "B2 (∥ b)", "relative_intensity": 9, "raman_active": true, "kinetic_energy": "P 100%", "motion": "stretches P–P"}, {"frequency_cm-1": 513, "symmetry": "A", "relative_intensity": null, "raman_active": true, "kinetic_energy": "P 97%", "motion": "stretches P–P"}, {"frequency_cm-1": 523, "symmetry": "B2 (∥ b)", "relative_intensity": 9, "raman_active": true, "kinetic_energy": "P 99%", "motion": "stretches P–P"}]}, "structure": {"cell": {"a": 4.989, "b": 10.205, "c": 5.53}, "sites": [["Fe", "4b", 0, 0.1736, 0.25], ["P", "8c", 0.1802, 0.1823, 0.6339], ["P", "8c", 0.2116, 0.4812, 0.6976]], "relaxed_in": "r²SCAN", "starting_structure": "a measured one from the Crystallography Open Database"}, "ground_state": {"method": "r²SCAN", "program": "dft", "energy_above_hull_meV_per_atom": 27, "magnetic_order": "none"}, "notes_on_the_results": {"notes": ["The second strongest line, at 362 cm⁻¹, is 92% as strong as the strongest, so a small error could make them change places.", "The Born charges, as means over directions and each element's atoms, are −5.83 for Fe and 1.46 for P. A line's dipole needn't follow from the mean Born charges, since their principal values run from 0.65 to 2.49 for P.", "The remaining notes are on the crystal's structure and ground state.", "The crystal lies 27 meV per atom above another structure of this formula, a measured one (COD 1539808) in space group C2/c."]}, "run_times": {"this_property": ["r²SCAN DFPT Γ-point phonons, permittivity and Born charges with their ground state (10 atoms, 160 k-points, further k-points of its own for the field's response): 45 s on 16 vCPUs (AMD EPYC)."]}}